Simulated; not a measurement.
{"formula": "TlMnICl2", "space_group": "P2_1/m", "property": "refractive index and optical absorption", "method": {"name": "r²SCAN+U+rVV10 by independent particles, moved to HSE06's gap, without excitons, local fields, phonons or spin–orbit coupling", "program": "dft", "known_error": "We have no test on magnets, and in our tests on 54 other crystals with direct gaps over 1.2 eV, it missed the refractive index measured below the gap by 3% on average."}, "notes": ["Spin–orbit coupling, which is left out, narrows the band gap by an estimated 0.37 eV, and may move the onsets by as much.", "The onsets share the error of HSE06's gap. In our tests on 44 magnetic insulators of 3d metals, HSE06 missed the measured gap, mostly an edge of absorption, by 0.7 eV on average, and was usually too wide.", "The remaining notes are on the crystal's structure and ground state.", "In our tests on five chlorides and bromides, the gap in r²SCAN with a U was up to 1.5 eV too narrow.", "With spin–orbit coupling a gap in r²SCAN+U+rVV10 is usually too narrow, so it needn't be nearer the real one than the gap without.", "r²SCAN+U+rVV10 can choose the wrong magnetic order, or give one to a crystal that really has none."], "caution": "The crystal's structure or ground state is in some doubt; see the notes after the results.", "structure": {"cell": {"a": 8.469, "b": 5.193, "c": 7.205, "beta": 92.75}, "sites": [["Tl", "2e", 0.1581, 0.25, 0.2693], ["Mn", "2e", 0.4478, 0.25, 0.8055], ["I", "2e", 0.1264, 0.25, 0.7542], ["Cl", "2e", 0.5342, 0.25, 0.1368], ["Cl", "2e", 0.656, 0.25, 0.6051]], "relaxed_in": "r²SCAN+U+rVV10 (U = 1.7 eV on Mn)", "starting_structure": "a calculated one from the Alexandria database"}, "values": {"refractive_index_at_long_wavelengths": 2.02, "electronic_permittivity": 4.09, "refractive_index_at_589_nm": 2.1, "refractive_index_at_589_nm_by_polarisation": {"along b": 2.07, "at 6° from a": 2.1, "nearly perpendicular to the ab plane": 2.13}, "birefringence_at_long_wavelengths": 0.041, "birefringence_at_589_nm": 0.062, "abbe_number": 18, "onset_of_direct_absorption_at_1_per_μm_eV": 4.23, "onset_above_band_gap_eV": 0.12, "onset_of_direct_absorption_at_10_per_μm_eV": 4.34, "direct_absorption_at_589_nm_per_μm": 0, "efficiency_of_an_ideal_solar_cell_0.5_μm_thick_by_direct_absorption_percent": 0.0}, "ground_state": {"method": "r²SCAN+U+rVV10", "program": "dft", "energy_above_hull_meV_per_atom": 79, "magnetic_order": "antiferromagnetic"}, "notes_on_the_results": {"notes": ["Every transition is moved up by 0.50 eV, which makes the least direct gap 4.23 eV, as in HSE06. The band gap in HSE06 is 4.12 eV, and without phonons nothing is absorbed between the two.", "The transition across r²SCAN+U+rVV10's least direct gap is allowed: its Kane energy 2|p|²/m is 1.65 eV, as a mean over polarisations.", "Some polarisation reaches 1 per μm at 4.23 eV, and at 4.48 eV all of them do, a spread of 0.25 eV. The first polarisation lies along c and the last at 6° from b, 88° apart.", "Up to 11 eV, the mean ε₂, smoothed by 0.1 eV, has peaks of 7.1 at 6.1 eV and 3.8 at 9.1 eV.", "In a magnet one shift for all transitions is crude, and those within an ion's own shell, which colour many such crystals, are missing. Its magnetic order, with its orbitals, has less symmetry than the given structure, and so adds to any difference between polarisations. Domains, or warmth, would average that part out. If p, d or f levels of Tl and I form a band edge, spin–orbit coupling mixes them, which can shrink the spread between polarisations.", "The remaining notes are on the crystal's structure and ground state.", "The crystal's relaxation moved far from the starting structure.", "In its magnetic order, a distortion shifts atoms by up to 0.01 Å, which is averaged out in the structure that is given."]}, "run_times": {"this_property": ["HSE06 single point with band energies (20 atoms, 12 k-points, bands at 7 k-points, spin-polarised): 95 s on 32 vCPUs (Intel Xeon).", "PBEsol+U single point (20 atoms, 8 k-points, spin-polarised): 17 s on 4 vCPUs (Intel Xeon).", "HSE06 single point (20 atoms, 12 k-points, spin-polarised): 35 s on 32 vCPUs (Intel Xeon).", "r²SCAN+U+rVV10 single point with independent-particle optics (20 atoms, 72 k-points, 36-point k-mesh for the optics, 248 bands, k·p interpolation between the k-points, spin-polarised): 4.8 min on 16 vCPUs (Intel Xeon).", "r²SCAN+U+rVV10 single point with independent-particle optics (20 atoms, 72 k-points, 1 k-point for the optics, 73 empty bands, spin-polarised): 3.1 min on 16 vCPUs (Intel Xeon).", "Together these used 3.3 vCPU-hours."]}}